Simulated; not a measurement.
{"formula": "CaTiIr2Ga", "space_group": "I-4m2", "property": "Mössbauer parameters", "of": {"nucleus": "193Ir"}, "method": {"name": "r²SCAN", "program": "dft", "known_error": "These runs use's own PAW data, which differ from the ground state's."}, "notes": ["Spin–orbit coupling is left out, which can move the gradients at and beside Ir. In our tests it moved some heavy elements' by next to nothing, and Bi's in Bi₂Se₃ by over half."], "structure": {"cell": {"a": 4.085, "c": 11.143}, "sites": [["Ca", "2a", 0, 0, 0], ["Ti", "2c", 0, 0.5, 0.25], ["Ir", "4e", 0, 0, 0.3858], ["Ga", "2d", 0, 0.5, 0.75]], "relaxed_in": "r²SCAN", "starting_structure": "a calculated one from the Alexandria database"}, "values": {"sites": {"Ir": {"isomer_shift_mm_per_s": 2.02, "quadrupole_splitting_mm_per_s": -3.28, "Vzz_1e21_V_per_m2": -19.7, "asymmetry": 0.7, "Vzz_axis": "along c (towards a neighbouring Ir)"}}}, "ground_state": {"method": "r²SCAN", "program": "dft", "energy_above_hull_meV_per_atom": 52, "magnetic_order": "none"}, "notes_on_the_results": {"notes": ["The parameters are for atoms at rest. Velocities are for the γ ray of 73 keV. The splitting has the sign of eQVzz, for the ground level's tabulated quadrupole moment Q of +751 mb (Stone, IAEA, INDC(NDS)-0833, 2021).", "By Löwdin's projections in the DFT code, Ir's d orbitals hold 8.13 electrons, and dxy + dx²−y² − (dxz + dyz)/2 − dz² is +0.20, with z along the axis of Vzz. These counts move charge from anions to cations, so they compare only between sites with like neighbours, and to about 0.03 electron. A positive imbalance makes Vzz more positive, but uneven p orbitals, which aren't counted, often outweigh it.", "The isomer shift is against Ir metal, from the density at the nucleus by a straight line that is fitted to the measured shifts of 7 sites. So few sites make the known error itself unsure, and five of them are complex ions, which we calculated in salts of our own choice."]}, "run_times": {"this_property": ["r²SCAN single point with electric field gradients (5 atoms, 4,000 k-points): 33 s on 4 vCPUs (Intel Xeon).", "r²SCAN single point with electric field gradients on a coarser k-mesh as a check (5 atoms, 2,048 k-points): 23 s on 4 vCPUs (Intel Xeon).", "r²SCAN single point (5 atoms, 864 k-points): 19 s on 4 vCPUs (AMD EPYC).", "Together these used 5.0 vCPU-minutes."]}}